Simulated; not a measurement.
{"formula": "MnTi3O8", "space_group": "P6_3mc", "property": "magnetic ground state among collinear orders", "method": {"name": "r²SCAN+U (U = 1.7 eV on Mn and 1.4 eV on Ti)", "program": "dft", "known_error": "On oxides and halides with a U in our tests, it told rightly whether a magnet has a net moment or is an antiferromagnet in 158 of 184, missed measured ordered moments by 0.3 μB on average, and gave an order to 10 of 11 that really have none. Its competing phases and elements may have used any of our builds. Put on one zero, their energies agreed within 0.13 meV per atom in nine of ten, but about one magnetic run in fifty ended in another state."}, "notes": ["The moments are spins alone, and a site's is that within a sphere whose radius is about 0.4 of its atom's shortest bond.", "A label such as O4 counts that element's sites, in the structure's order.", "In our tests on oxides, the gap in r²SCAN with a U missed measured ones by 0.5 eV on average, and was about as often too wide as too narrow."], "caution": "Some of these results are doubtful; see the notes after them.", "structure": {"cell": {"a": 5.908, "c": 8.728}, "sites": [["Mn", "2b", "1/3", "2/3", 0], ["Ti", "6c", 0.1667, 0.8333, 0.2766], ["O", "2a", 0, 0, 0.1702], ["O", "2b", "1/3", "2/3", 0.3876], ["O", "6c", 0.1738, 0.8262, 0.8774], ["O", "6c", 0.4726, 0.5274, 0.1381]], "relaxed_in": "r²SCAN+U (U = 1.7 eV on Mn and 1.4 eV on Ti)", "starting_structure": "a calculated one from the Alexandria database"}, "values": {"magnetic_order": "ferromagnetic", "kind_of_order_is_decided_in_this_method": true, "net_moment_μB_per_formula_unit": 3.0, "magnetisation_T": 0.27, "site_moments_μB": {"Mn": 2.64, "O4": -0.04}, "list_of_orders": [{"order": "parallel spins", "energy_meV_per_magnetic_atom": 0}, {"order": "spins opposed in 1/3 of the Mn–Mn pairs at 5.54 Å and 2/3 at 5.91 Å", "energy_meV_per_magnetic_atom": 1.6}, {"order": "spins opposed in half of the Mn–Mn pairs at 5.54 Å and 2/3 at 5.91 Å", "energy_meV_per_magnetic_atom": 2.4}, {"order": "spins opposed in half of the Mn–Mn pairs at 5.54 Å and none at 5.91 Å", "energy_meV_per_magnetic_atom": 2.5}, {"order": "spins opposed in all of the Mn–Mn pairs at 5.54 Å and none at 5.91 Å", "energy_meV_per_magnetic_atom": 5.1}]}, "ground_state": {"method": "r²SCAN+U", "program": "dft", "energy_above_hull_meV_per_atom": 101}, "notes_on_the_results": {"notes": ["By their coarse meshes of k-points, the list's energies can be several meV off.", "This is the lowest state found from seven collinear starts. The list's distances and energies, per Mn, are from rougher runs with fewer k-points, on the structure relaxed from parallel spins. With the full k-points, and relaxed only where that promised a gain, the best other state lies 1.7 meV per Mn higher. The list leaves out further states, from +3.1 up."]}}